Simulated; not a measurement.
{"formula": "RbNaGa2Cl8", "space_group": "R-3", "property": "spin–orbit splittings at the band edges", "method": {"name": "r²SCAN with spin–orbit coupling", "program": "dft", "known_error": "In our tests on 11 semiconductors with no atom heavier than tellurium, r²SCAN's split-off energies were typically 5% under the measured ones (in Carrier and Wei, arXiv:cond-mat/0403409), while its gaps are usually too narrow, and its spin splittings have had only one test against measurement (Sakano et al., arXiv:1205.3005)."}, "notes": ["The bands, and so the gap, were made self-consistent with spin–orbit coupling, with no atom moved.", "The crystal has an inversion, which with time reversal keeps every level twofold, so no band's spins are split.", "The remaining notes are on the crystal's structure and ground state.", "The gap of a halide in r²SCAN+rVV10 is typically 25 to 35% too narrow, by our tests."], "caution": "Some of these results are doubtful; see the notes after them.", "structure": {"cell": {"a": 6.38, "c": 27.126}, "sites": [["Rb", "3a", 0, 0, 0], ["Na", "3b", 0, 0, 0.5], ["Ga", "6c", 0, 0, 0.2516], ["Cl", "6c", 0, 0, 0.332], ["Cl", "18f", -0.0037, 0.3538, 0.44]], "relaxed_in": "r²SCAN+rVV10", "starting_structure": "a calculated one from the Alexandria database"}, "values": {"r²SCAN_gap_without_the_coupling_eV": 5.25, "r²SCAN_gap_with_the_coupling_eV": 5.21, "valence_top_at": "Γ", "conduction_bottom_at": "Γ", "valence_spin_splitting_meV": 0, "valence_spin_splitting_coefficient_α_eV_Å": 0, "conduction_spin_splitting_meV": 0, "conduction_spin_splitting_coefficient_α_eV_Å": 0}, "ground_state": {"method": "r²SCAN+rVV10", "program": "dft", "energy_above_hull_meV_per_atom": 0, "magnetic_order": "none"}, "notes_on_the_results": {"notes": ["Without the coupling, the valence edge at Γ has three levels within 111 meV. With it, the second pair of levels there lies 50 meV lower than the first, and the third 155 meV lower. The closest fit to one threefold level has a split-off energy of 84 meV. That doesn't count as a value, since without the coupling another level lies only 75 meV beyond them, and may be among those pairs.", "Without the coupling, the conduction edge isn't a threefold level that lies clear of the other bands, so it gets no split-off energy."]}, "run_times": {"this_property": ["r²SCAN single point, 2 runs (12 atoms): 6 s (32 k-points) and 14 s (196 k-points) on 4 vCPUs (AMD EPYC).", "r²SCAN single point with band energies, 2 runs (12 atoms, 32 k-points): 9 s (bands at 18 k-points) and 15 s (bands at 50 k-points) on 4 vCPUs (AMD EPYC).", "r²SCAN+SOC single point with band energies (12 atoms, 32 k-points, with a search for the band edges over many further k-points): 8 s on 16 vCPUs (AMD EPYC).", "Together these used 5.1 vCPU-minutes."]}}